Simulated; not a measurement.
{"formula": "ZrMnSn", "space_group": "P6_3/mmc", "property": "magnetocrystalline anisotropy and orbital moments", "method": {"name": "r²SCAN with spin–orbit coupling, in the projected form, by second variation, summed by tetrahedra", "program": "dft", "known_error": "On 20 ferromagnetic metals in our tests, given their measured structures and orders, it had the measured easy direction for 16 and the anisotropy constant within a factor of two for 10, but another order can reverse its sign. r²SCAN has no unique form for spins that can tilt. On 60 random magnets with small cells, in the DFT code but with smearing, older PAW data and coarser k-meshes, the spin–orbit part in its multicollinear form, which we trust less, differed from the projected form's by a median of 21%, and had the other sign for 6. In the projected form, second variation came within 10% of self-consistent runs for 56 of the 58 of those that had both."}, "notes": ["The anisotropy is for 0 K, and includes the dipolar energy. We haven't tested the orbital moments against measurements.", "The remaining notes are on the crystal's structure and ground state.", "r²SCAN can give a metal moments that are too large, or that the real one lacks, and can choose the wrong order.", "r²SCAN's large moments on Mn made several metals' volumes over 5% too large in our tests."], "caution": "The crystal's structure or ground state is in some doubt; see the notes after the results.", "values": {"anisotropy_constant_MJ_per_m3": -0.41, "anisotropy_energy_meV_per_magnetic_atom": -0.15, "easy_plane_at_right_angles_to": "c", "direction_is_clear_of_the_k_point_error": true, "field_that_turns_it_out_of_the_plane_T": 1.6, "spin_magnetisation_T": 0.66, "orbital_moments_μB": {"spins along c": {"Zr": -0.014, "Mn": 0.027, "Sn": 0.001}, "spins along a": {"Zr": -0.014, "Mn": 0.014, "Sn": 0.002}}}, "structure": {"cell": {"a": 4.698, "c": 6.145}, "sites": [["Zr", "2a", 0, 0, 0], ["Mn", "2c", "1/3", "2/3", 0.25], ["Sn", "2d", "1/3", "2/3", 0.75]], "relaxed_in": "r²SCAN", "starting_structure": "a calculated one from the Alexandria database"}, "ground_state": {"method": "r²SCAN", "program": "dft", "energy_above_hull_meV_per_atom": 43, "magnetic_order": "ferromagnetic"}, "notes_on_the_results": {"notes": ["Spin–orbit coupling is added to the collinear state by second variation. In r²SCAN the spin moments within atomic spheres are Zr −0.31, Mn 3.73, Sn −0.03 μB. The magnetic atoms are taken to be those of Mn.", "The spins lie in the plane at right angles to c. Along c they cost 0.152 meV per magnetic atom more, so K = −0.41 MJ/m³, to within about 0.07 from the k-points and how they are summed.", "In meV per magnetic atom, the energy along a less that along c is made of −0.186 from spin–orbit coupling in second variation with smearing, +0.023 from removing the smearing and +0.011 from the dipolar fields between the atoms (without a sample's shape). Half the change in each element's spin–orbit energy is Zr −0.148, Mn +0.097, Sn −0.143. That splits what two elements cause together equally between them, and would add up to the first part if second order were exact.", "Orbital moments are means over a site's atoms, projected on orthogonalised (Löwdin) atomic orbitals, in second variation, and positive where parallel to the atom's spin.", "As a magnet it has no easy axis, and so no magnetic hardness.", "The dipolar part is summed over the spin density of the run without spin–orbit coupling. It leaves out each atom's field on itself, taking an atom to be all the points that lie nearest to it. With touching spheres as the atoms, it would be +0.015 meV per magnetic atom, in place of +0.011.", "In its projected form, r²SCAN sees the spin density only along the direction that is being tested, so a tilt of the spins away from that direction has no exchange field.", "The finest k-mesh has 3,072 points. The directions' energies are summed on it by tetrahedra, which have no smearing but converge more slowly with the k-mesh. The density, the spin and orbital moments and the elements' shares have a Gaussian smearing of 0.1 eV. The PAW data and the cutoff, of 528 eV, are the defaults of the DFT code.", "The remaining notes are on the crystal's structure and ground state.", "The crystal lies 43 meV per atom above another structure of this formula, one from our own calculations in space group P-62m."]}, "run_times": {"this_property": ["r²SCAN single point (6 atoms, 384 k-points, spin-polarised): 26 s on 4 vCPUs (Intel Xeon).", "NumPy and SciPy, dipolar sum over the spin density: 6 s on 4 vCPUs (Intel Xeon).", "r²SCAN single point with force-theorem magnetic anisotropy, continued from the converged state (6 atoms, 384 k-points, 3,072-point k-mesh for the non-self-consistent bands, spin-polarised): 3.3 min on 4 vCPUs (Intel Xeon).", "Together these used 15 vCPU-minutes."]}}